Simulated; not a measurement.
{"formula": "C5H13NO7", "space_group": "P2_1", "property": "relaxed structure and formation energy", "method": {"name": "r²SCAN+rVV10", "program": "dft", "known_error": "On molecular and organic crystals with hydrogen in our tests, none with a Hubbard U, it put 14 formation energies 0.1 eV per atom below their measured enthalpies, and made volumes 5% too small, on average. Its competing phases and elements may have used any of our builds. Put on one zero, their energies agreed within 0.13 meV per atom in nine of ten, but about one magnetic run in fifty ended in another state."}, "notes": ["The hull is built from a list of measured and predicted phases of these elements, in the same method. Most of those were relaxed by a learned potential and then loosely by DFT, which in a few left the potential's cell as it was.", "The formation energy leaves out zero-point energy, which matters with so much hydrogen, and in our tests those of compounds rich in N–H bonds lay 0.06 to 0.19 eV per atom below their measured enthalpies.", "The cohesive energy is relative to free atoms, and not to free molecules.", "An organic compound can lie far above the hull and still keep, since its bonds change only over high barriers.", "The groups are judged by their atoms' distances, and leave out bonds to metals.", "A label such as C1 counts that element's sites, in the structure's order.", "The formation energy is relative to graphite, H₂ molecules, O₂ molecules and N₂ molecules.", "Our list of phases has no other structure of this formula, so none was compared.", "In a crystal of molecules, the gap in r²SCAN+rVV10 was typically 35 to 45% narrower than by G₀W₀ in our tests."], "values": {"formation_energy_eV_per_atom": -0.74, "energy_above_hull_meV_per_atom": 124, "cohesive_energy_eV_per_atom": 4.34, "band_gap_eV": 5.02, "gap_is_direct": false, "least_direct_gap_eV": 5.13, "density_g_per_cm3": 1.59, "volume_Å3_per_atom": 8.0, "magnetic_order": "none", "covalent_groups_of_non_metals_per_formula_unit": {"C4H5O6": 1, "CH6N": 1, "H2O": 1}, "dimensions_of_bonding": 0, "is_polar": true, "nearest_neighbours_Å": {"H–O": 0.98, "H–N": 1.02, "C–H": 1.09, "C–O": 1.22}, "neighbours": {"C1 and C2": "2 O at 1.22 to 1.31 Å (124 to 125° apart) and 1 C at 1.52 Å", "C3 and C4": "1 H at 1.10 Å, 1 O at 1.40 to 1.42 Å and 2 C at 1.52 to 1.53 Å", "C5": "3 H at 1.09 Å and 1 N at 1.48 Å", "H1, H5, H6, H8 and H12": "1 C at 1.09 to 1.10 Å", "H2": "1 O at 1.04 Å, facing 1 O at 1.48 Å (O–H···O 176°)", "H3 and H13": "1 O at 0.98 to 0.99 Å, facing 1 O at 1.70 to 1.72 Å (O–H···O 171 to 176°)", "H4": "1 N at 1.02 Å, facing 1 O at 2.06 Å (N–H···O 145°)", "H7 and H10": "1 N at 1.04 Å, facing 1 O at 1.77 to 1.81 Å (N–H···O 162 to 168°)", "H9 and H11": "1 O at 0.98 Å, facing 1 O at 1.82 to 1.84 Å (O–H···O 145 to 168°)", "O1, O2 and O6": "1 H at 0.98 to 1.04 Å and 1 C at 1.31 to 1.42 Å", "O3, O4 and O5": "1 C at 1.22 to 1.27 Å", "O7": "2 H at 0.98 Å (106° apart)", "N": "3 H (1 at 1.02 and 2 at 1.04 Å) and 1 C at 1.48 Å"}, "lowest_mixture_of_other_formulas": [{"formula": "H2O", "space_group": "R-3", "share_of_atoms": 0.462, "formation_energy_eV_per_atom": -1.067, "structure_is_from": "the Materials Project"}, {"formula": "NH4HCO3", "space_group": "Pccn", "share_of_atoms": 0.385, "formation_energy_eV_per_atom": -0.965, "structure_is_from": "the Materials Project"}, {"formula": "C", "share_of_atoms": 0.154}], "energy_above_that_mixture_meV_per_atom": 124}, "measured": ["Measured at 120 K: a = 5.214 Å, b = 11.140 Å, c = 7.489 Å and β = 95.32° (Crystal Structure Report Archive 577, 2008; COD 1519973). The relaxed volume is 4.0% smaller. In the measured cell, the relaxed fractional coordinates put every atom but H within 0.10 Å of its measured place, and every H within 0.29 Å. A measured place of H is often rough, above all where it was found with X-rays, which hardly see H and put it too near the atom that it is bonded to.", "Measured: volume 8.33 Å³/atom (120 K, diffraction)."], "structure": {"cell": {"a": 5.113, "b": 10.991, "c": 7.443, "beta": 95.94}, "sites": [["C", "2a", -0.0055, 0, 0.1752], ["C", "2a", 0.0403, 0.6126, 0.3452], ["C", "2a", 0.076, 0.4988, 0.6312], ["C", "2a", 0.0733, 0.1012, 0.4742], ["C", "2a", 0.3837, 0.2463, 0.9809], ["H", "2a", 0.0151, 0.411, 0.5708], ["H", "2a", 0.0843, 0.5248, 0.1251], ["H", "2a", 0.2123, 0.2542, 0.3968], ["H", "2a", 0.2315, 0.7173, 0.9169], ["H", "2a", 0.2803, 0.075, 0.5016], ["H", "2a", 0.2294, 0.3097, 1.0076], ["H", "2a", 0.2939, 0.8622, 0.9811], ["H", "2a", 0.3378, 0.1551, 0.0245], ["H", "2a", 0.3534, 0.7823, 0.4793], ["H", "2a", 0.389, 0.8074, 0.7853], ["H", "2a", 0.4512, 0.5064, 0.737], ["H", "2a", 0.4088, 0.246, 0.8375], ["H", "2a", 0.4672, 0.3986, 0.5018], ["O", "2a", 0.006, 0.5136, 0.2476], ["O", "2a", 0.0454, 0.2093, 0.3734], ["O", "2a", 0.1521, 0.704, 0.2985], ["O", "2a", 0.1852, 0.5322, 0.9454], ["O", "2a", 0.2222, 0.969, 0.1477], ["O", "2a", 0.3486, 0.5179, 0.6198], ["O", "2a", 0.4901, 0.823, 0.56], ["N", "2a", 0.3656, 0.7867, 0.9185]], "relaxed_in": "r²SCAN+rVV10", "before_relaxation": {"source": "a measured one from the Crystallography Open Database", "space_group": "P2_1", "cell": {"a": 5.214, "b": 11.14, "c": 7.489, "beta": 95.32}, "sites": [["C", "2a", 0.0036, 0, 0.1753], ["C", "2a", 0.0356, 0.6132, 0.3484], ["C", "2a", 0.0702, 0.5006, 0.6339], ["C", "2a", 0.0742, 0.1011, 0.4716], ["C", "2a", 0.4026, 0.245, 0.9825], ["H", "2a", 0.0186, 0.4221, 0.5766], ["H", "2a", 0.0524, 0.5278, 0.1498], ["H", "2a", 0.1755, 0.2507, 0.389], ["H", "2a", 0.2364, 0.7271, 0.9138], ["H", "2a", 0.2615, 0.0806, 0.4909], ["H", "2a", 0.2706, 0.3075, 0.9853], ["H", "2a", 0.2931, 0.8512, 0.9785], ["H", "2a", 0.3445, 0.172, 0.0397], ["H", "2a", 0.376, 0.7861, 0.502], ["H", "2a", 0.385, 0.8099, 0.8068], ["H", "2a", 0.4165, 0.5132, 0.7261], ["H", "2a", 0.4319, 0.2276, 0.8577], ["H", "2a", 0.472, 0.3851, 0.493], ["O", "2a", 0.0024, 0.5157, 0.2518], ["O", "2a", 0.0424, 0.2083, 0.3707], ["O", "2a", 0.1406, 0.7031, 0.3004], ["O", "2a", 0.1714, 0.5302, 0.9455], ["O", "2a", 0.2265, 0.9707, 0.1496], ["O", "2a", 0.3387, 0.5177, 0.623], ["O", "2a", 0.493, 0.8226, 0.5611], ["N", "2a", 0.3546, 0.7874, 0.9198]]}}, "notes_on_the_results": {"notes": ["DFT reaches this structure both by itself and after a learned potential has taken the relaxation's first steps. No distortion of lower symmetry was looked for, except any that an order of spins or orbitals brings, so the crystal may be unstable against one.", "The strongest bonds, judged by their lengths, form separate C₄H₅O₆, CH₃NH₃ and H₂O groups, and the shortest contact between those is H–O at 1.48 Å. That joins two of one kind of part, and not parts of different kinds. Between atoms other than H it is O–O at 2.52 Å.", "The relaxed crystal is itself among the listed phases, and the Materials Project or the COD lists a sample in its space group.", "No moments survive from a start with parallel spins.", "The band gap is indirect, from a point near k = (0.19, 0, −0.43) to Γ. The least direct gap lies at the zone-boundary point k = (0, 0, 0.5). Here k is in the reciprocal axes of the conventional cell."]}, "run_times": {"relaxation_and_ground_state": ["The learned potential PET-MAD, first guess at the structure, which DFT may not use (52 atoms): 22 s on 4 vCPUs (Intel Xeon).", "r²SCAN+rVV10 single point, 2 runs (52 atoms, 24 k-points, spin-polarised): 20 to 27 s each on 16 vCPUs (Intel Xeon).", "r²SCAN+rVV10 relaxation, 4 runs (52 atoms): from 8 s (16 k-points, 3 steps) to 41 s (108 k-points, 2 steps) on 16 vCPUs, summing to 1.9 min.", "r²SCAN+rVV10 single point with band energies, 2 runs (52 atoms, 24 k-points): 26 s (bands at 31 k-points) and 49 s (bands at 77 k-points) on 16 vCPUs (Intel Xeon).", "Together these used 65 vCPU-minutes."]}}